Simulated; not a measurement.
{"material": "Ti₃Pt₅ on GaSb(001)", "family": "metallic compounds on III–V and II–VI semiconductors", "design": {"semiconductor": "GaSb", "face": "(001)", "contact": "Ti3Pt5"}, "name": "Ti₃Pt₅ on GaSb(001)", "semiconductor": "GaSb", "semiconductor_face": "(001)", "contact": "Ti3Pt5", "contact_structure": "relaxed from COD 1522192", "contact_space_group": "Ibam", "spin": "none, so any magnetic order is left out", "terminating_element": null, "segregated_element": null, "method": "Periodic cells of alternating semiconductor and contact, each with two interfaces and its own orientation of the contact, which takes the strain. The learned potential PET-MAD chose each cell's endings and arrangement. Our DFT code then relaxed all but the semiconductor's middle in r²SCAN (PAW, 480 eV). A barrier joins r²SCAN's Fermi level to the bulk's HSE06 band edges through the electrostatic potential in that middle, with spin–orbit coupling in the valence edge. It and the interface energy are means of the cell's two interfaces. The interface energy is against the bulk semiconductor and the strained contact, whose strain energy is the learned potential's, at the chemical potentials given, which are in the middle of any range that is left free, and against the pure element for any added atoms. That with no reservoir has each cell at the potentials that favour it least, of those that the two crystals allow. A relaxation has settled once its forces are under 0.12 eV/Å and the next step promises under 0.03 eV, or once they are under 0.35 eV/Å and two steps have gained under 0.03 eV.", "check_against_measurements": {"summary": "This method failed its comparison with measurements on such contacts. Against 47 published barriers of cleanly laid contacts on III–V crystals, nearly all pure metals and two on an antimony-covered face, it was 0.30 eV off (root mean square), and 0.19 eV too low on average. The difference between two contacts on one crystal was 0.22 eV off, which is worse than the 0.17 eV of predicting none, though the difference between two semiconductors under one metal did beat that. These compounds, the ordered alloys and interface energies are unchecked. So these values are this method's, and aren't known to be a real contact's.", "properties": {}}, "notes": ["with one cell, the barrier is that of the arrangement found, and another search could give a different one", "every interface is clean and at 0 K; the search lets the outer 3 to 4 Å of each crystal mix, which for a reactive metal can take up most or all of the contact, as that may be only 11 Å thick", "the search is short and can miss the lowest arrangement, and the barriers have no image lowering or band bending", "the k-mesh is shifted to leave out the zone's centre, so states at a band's very edge aren't sampled; a negative barrier means that the Fermi level lies in the band, and its size is rough", "VASP supplied the band edges' small steps from the k-mesh to the true extrema, and the spin–orbit shift"], "electron_barrier_eV": 0.45, "hole_barrier_eV": 0.09, "hse06_band_gap_eV": 0.54, "interface_energy_J_per_m2": 0.8, "interface_energy_with_no_reservoir_J_per_m2": 1.03, "values_are": "means over the cells", "cells_without_a_result": 0, "barrier_standard_error_eV": 0.14, "barrier_standard_error_is": "from the 0.14 eV by which such a contact's cells usually scatter", "chemical_potentials_against_the_elements_eV": {"Ga": -0.23, "Sb": -0.23, "Ti": -1.37, "Pt": -0.82}, "cells": [{"contact_face": "(110)", "contact_strains_percent": [6.1, 5.5], "area_angstrom2": 112.8, "formula": "Ga48Pt57Sb47Ti32", "electron_barrier_eV": 0.45, "hole_barrier_eV": 0.09, "interface_energy_J_per_m2": 0.8, "k_mesh": [4, 2, 1], "largest_force_eV_per_angstrom": 0.058, "relaxation_settled": true, "thickest_mixed_layer_angstrom": 1.3, "contact_atoms": 89, "contact_atoms_over_3.6_angstrom_from_the_semiconductors": 50, "structure_from_the_learned_potential": {"lattice_angstrom": [[8.672, 0.0, 0.0], [0.0, 13.008, 0.0], [-3.852, 2.22, 36.476]], "species": ["Pt", "Pt", "Pt", "Pt", "Pt", "Pt", "Ti", "Pt", "Ti", "Pt", "Ti", "Ti", "Ti", "Ti", "Ti", "Pt", "Ti", "Pt", "Pt", "Pt", "Pt", "Pt", "Pt", "Pt", "Ga", "Ga", "Ga", "Ga", "Ga", "Ga", "Sb", "Pt", "Sb", "Sb", "Sb", "Sb", "Ga", "Ga", "Ga", "Ga", "Ga", "Ga", "Sb", "Sb", "Sb", "Sb", "Sb", "Sb", "Ga", "Ga", "Ga", "Ga", "Ga", "Ga", "Sb", "Sb", "Sb", "Sb", "Sb", "Sb", "Ga", "Ga", "Ga", "Ga", "Ga", "Ga", "Sb", "Sb", "Sb", "Sb", "Sb", "Sb", "Ga", "Ga", "Ga", "Ga", "Ga", "Ga", "Sb", "Sb", "Sb", "Sb", "Sb", "Sb", "Ga", "Ga", "Ga", "Ga", "Ga", "Ga", "Sb", "Sb", "Sb", "Sb", "Sb", "Sb", "Ga", "Ga", "Ga", "Ga", "Ga", "Ga", "Sb", "Sb", "Sb", "Sb", "Sb", "Sb", "Ga", "Ga", "Ga", "Ga", "Ga", "Ga", "Sb", "Sb", "Sb", "Sb", "Sb", "Sb", "Pt", "Pt", "Pt", "Pt", "Pt", "Pt", "Ti", "Ti", "Pt", "Pt", "Ti", "Ti", "Ti", "Ti", "Pt", "Ti", "Pt", "Ti", "Pt", "Pt", "Pt", "Pt", "Pt", "Pt", "Ti", "Ti", "Pt", "Pt", "Pt", "Pt", "Ti", "Ti", "Pt", "Pt", "Pt", "Pt", "Pt", "Pt", "Ti", "Ti", "Pt", "Pt", "Ti", "Ti", "Ti", "Ti", "Pt", "Pt", "Ti", "Ti", "Pt", "Pt", "Pt", "Pt", "Pt", "Pt", "Ti", "Ti", "Pt", "Pt", "Pt", "Pt", "Ti", "Ti"], "cartesian_positions_angstrom": [[8.112, 11.511, -14.688], [3.939, 4.891, -14.682], [1.738, 6.985, -14.456], [5.876, 0.39, -14.331], [6.162, 6.875, -14.366], [1.55, 0.559, -14.256], [8.222, 8.653, -14.012], [3.839, 9.384, -14.125], [3.809, 2.144, -13.936], [8.215, 2.833, -13.883], [1.682, 4.484, -13.356], [1.656, 10.976, -13.382], [5.926, 10.947, -13.328], [6.155, 4.448, -13.278], [3.907, 6.877, -12.862], [3.733, 12.279, -12.724], [8.052, 0.386, -12.676], [8.326, 6.096, -12.637], [5.836, 2.044, -12.232], [1.765, 8.549, -12.242], [5.95, 8.453, -12.156], [8.17, 10.547, -12.029], [1.595, 2.117, -11.966], [3.869, 4.424, -11.868], [3.813, 9.957, -11.607], [8.338, 3.741, -11.482], [1.824, 6.066, -11.072], [6.002, 6.149, -10.988], [3.767, 1.217, -10.981], [8.191, 8.117, -10.942], [1.291, 12.474, -10.8], [6.311, 3.859, -10.124], [6.179, 10.28, -10.12], [6.737, 1.053, -9.91], [2.089, 3.697, -9.762], [2.384, 8.302, -9.626], [4.43, 0.261, -8.665], [8.144, 4.243, -8.532], [8.588, 8.544, -8.499], [4.615, 4.299, -8.429], [0.071, 12.979, -8.403], [4.678, 8.8, -8.346], [4.334, 2.191, -6.836], [4.376, 6.528, -6.932], [4.31, 11.044, -6.957], [0.032, 2.168, -6.887], [-0.037, 6.404, -6.937], [-0.02, 10.755, -6.946], [6.504, 10.84, -5.366], [6.504, 2.168, -5.366], [6.504, 6.504, -5.366], [2.168, 10.84, -5.366], [2.168, 2.168, -5.366], [2.168, 6.504, -5.366], [6.504, 13.008, -3.833], [6.504, 4.336, -3.833], [6.504, 8.672, -3.833], [2.168, 13.008, -3.833], [2.168, 4.336, -3.833], [2.168, 8.672, -3.833], [0.0, 8.672, -2.3], [0.0, 0.0, -2.3], [0.0, 4.336, -2.3], [4.336, 8.672, -2.3], [4.336, 0.0, -2.3], [4.336, 4.336, -2.3], [0.0, 10.84, -0.766], [0.0, 2.168, -0.766], [0.0, 6.504, -0.766], [4.336, 10.84, -0.766], [4.336, 2.168, -0.766], [4.336, 6.504, -0.766], [2.168, 6.504, 0.766], [2.168, 10.84, 0.766], [2.168, 2.168, 0.766], [6.504, 6.504, 0.766], [6.504, 10.84, 0.766], [6.504, 2.168, 0.766], [2.168, 8.672, 2.3], [2.168, 13.008, 2.3], [2.168, 4.336, 2.3], [6.504, 8.672, 2.3], [6.504, 13.008, 2.3], [6.504, 4.336, 2.3], [4.336, 4.336, 3.833], [4.336, 8.672, 3.833], [4.336, 0.0, 3.833], [0.0, 4.336, 3.833], [0.0, 8.672, 3.833], [0.0, 0.0, 3.833], [4.336, 6.504, 5.366], [4.336, 10.84, 5.366], [4.336, 2.168, 5.366], [0.0, 6.504, 5.366], [0.0, 10.84, 5.366], [0.0, 2.168, 5.366], [6.521, 2.138, 6.947], [6.458, 6.484, 6.857], [6.506, 10.899, 6.941], [2.15, 2.134, 6.944], [2.213, 6.484, 6.859], [2.165, 10.901, 6.94], [6.439, 8.645, 8.362], [2.229, 8.648, 8.362], [6.413, 4.359, 8.406], [2.251, 4.354, 8.402], [6.645, 13.008, 8.62], [2.03, 13.007, 8.62], [-0.003, 5.349, 9.431], [8.669, 7.912, 9.595], [4.337, 0.053, 9.922], [4.334, 8.558, 10.011], [4.327, 4.484, 10.231], [0.003, 12.845, 10.58], [8.672, 10.009, 11.341], [8.679, 3.734, 11.562], [4.345, 10.83, 11.624], [2.367, 6.304, 11.606], [6.337, 6.295, 11.622], [4.345, 2.13, 11.764], [4.348, 8.068, 12.527], [-0.002, 1.308, 12.622], [6.417, 3.54, 12.92], [2.266, 3.538, 12.917], [2.142, 10.12, 12.971], [6.542, 10.135, 12.994], [8.674, 11.811, 13.475], [4.339, 5.314, 13.431], [8.676, 6.192, 13.446], [4.341, 12.83, 13.55], [6.467, 1.201, 14.029], [2.204, 1.203, 14.026], [2.1, 7.745, 14.005], [6.586, 7.754, 14.012], [8.685, 9.258, 14.636], [8.671, 3.557, 14.66], [4.336, 2.849, 14.692], [4.346, 10.121, 14.682], [6.519, 11.79, 15.141], [2.152, 11.777, 15.096], [2.136, 5.228, 15.06], [6.54, 5.228, 15.062], [4.345, 7.278, 15.309], [8.671, 0.769, 15.425], [4.339, 0.457, 16.127], [8.674, 6.925, 16.038], [2.008, 2.564, 16.284], [6.356, 9.099, 16.298], [2.356, 9.106, 16.276], [6.645, 2.568, 16.295], [8.682, 11.255, 16.567], [4.335, 4.77, 16.515], [4.361, 10.945, 17.215], [8.66, 4.406, 17.199], [2.136, 12.93, 17.516], [6.512, 6.418, 17.46], [6.5, 12.955, 17.587], [2.173, 6.433, 17.453], [8.656, 1.599, 17.967], [4.351, 8.085, 17.909], [8.711, 8.959, 18.032], [4.313, 2.514, 18.067], [6.481, 3.967, 18.594], [2.183, 10.438, 18.576], [2.159, 3.983, 18.584], [6.542, 10.442, 18.597], [4.334, 5.436, 19.107], [8.684, 11.903, 19.196], [4.3, 12.85, 19.226], [8.694, 6.318, 19.223], [6.452, 1.579, 19.762], [2.222, 7.921, 19.69], [2.133, 1.494, 19.699], [6.516, 7.979, 19.637], [8.659, 3.526, 20.0], [4.356, 9.953, 19.957], [4.237, 3.166, 20.654], [8.784, 9.557, 20.581], [2.077, 5.242, 20.939], [6.255, 11.932, 20.812], [2.379, 11.785, 20.898], [6.65, 5.41, 20.868], [8.627, 1.022, 21.092], [4.397, 7.44, 21.103]]}, "structure_relaxed_in_r2scan": {"lattice_angstrom": [[8.672, 0.0, 0.0], [0.0, 13.008, 0.0], [-3.838, 2.264, 36.426]], "species": ["Pt", "Pt", "Pt", "Pt", "Pt", "Pt", "Ti", "Pt", "Ti", "Pt", "Ti", "Ti", "Ti", "Ti", "Ti", "Pt", "Ti", "Pt", "Pt", "Pt", "Pt", "Pt", "Pt", "Pt", "Ga", "Ga", "Ga", "Ga", "Ga", "Ga", "Sb", "Pt", "Sb", "Sb", "Sb", "Sb", "Ga", "Ga", "Ga", "Ga", "Ga", "Ga", "Sb", "Sb", "Sb", "Sb", "Sb", "Sb", "Ga", "Ga", "Ga", "Ga", "Ga", "Ga", "Sb", "Sb", "Sb", "Sb", "Sb", "Sb", "Ga", "Ga", "Ga", "Ga", "Ga", "Ga", "Sb", "Sb", "Sb", "Sb", "Sb", "Sb", "Ga", "Ga", "Ga", "Ga", "Ga", "Ga", "Sb", "Sb", "Sb", "Sb", "Sb", "Sb", "Ga", "Ga", "Ga", "Ga", "Ga", "Ga", "Sb", "Sb", "Sb", "Sb", "Sb", "Sb", "Ga", "Ga", "Ga", "Ga", "Ga", "Ga", "Sb", "Sb", "Sb", "Sb", "Sb", "Sb", "Ga", "Ga", "Ga", "Ga", "Ga", "Ga", "Sb", "Sb", "Sb", "Sb", "Sb", "Sb", "Pt", "Pt", "Pt", "Pt", "Pt", "Pt", "Ti", "Ti", "Pt", "Pt", "Ti", "Ti", "Ti", "Ti", "Pt", "Ti", "Pt", "Ti", "Pt", "Pt", "Pt", "Pt", "Pt", "Pt", "Ti", "Ti", "Pt", "Pt", "Pt", "Pt", "Ti", "Ti", "Pt", "Pt", "Pt", "Pt", "Pt", "Pt", "Ti", "Ti", "Pt", "Pt", "Ti", "Ti", "Ti", "Ti", "Pt", "Pt", "Ti", "Ti", "Pt", "Pt", "Pt", "Pt", "Pt", "Pt", "Ti", "Ti", "Pt", "Pt", "Pt", "Pt", "Ti", "Ti"], "cartesian_positions_angstrom": [[8.058, 11.465, -14.708], [3.945, 4.866, -14.65], [1.712, 6.95, -14.396], [5.841, 0.378, -14.344], [6.169, 6.813, -14.305], [1.535, 0.576, -14.259], [8.228, 8.628, -13.959], [3.816, 9.432, -14.072], [3.796, 2.141, -13.92], [8.192, 2.796, -13.916], [1.71, 4.467, -13.297], [1.602, 11.012, -13.404], [5.878, 11.0, -13.313], [6.15, 4.388, -13.249], [3.906, 6.915, -12.83], [3.684, 12.31, -12.809], [8.028, 0.365, -12.703], [8.318, 6.05, -12.661], [5.808, 1.992, -12.232], [1.737, 8.57, -12.224], [5.933, 8.529, -12.226], [8.112, 10.548, -12.048], [1.591, 2.132, -11.992], [3.939, 4.621, -11.792], [3.731, 10.063, -11.551], [8.331, 3.7, -11.5], [1.787, 6.158, -11.061], [6.133, 6.194, -11.046], [3.734, 1.163, -11.017], [8.138, 8.146, -10.946], [1.238, 12.524, -10.793], [6.283, 3.864, -10.205], [6.106, 10.31, -10.156], [6.771, 0.978, -9.92], [2.078, 3.767, -9.816], [2.424, 8.385, -9.592], [4.419, 0.242, -8.684], [8.116, 4.242, -8.58], [8.611, 8.529, -8.514], [4.64, 4.27, -8.461], [0.053, 12.976, -8.347], [4.717, 8.773, -8.309], [4.331, 2.181, -6.845], [4.387, 6.486, -6.931], [4.319, 11.042, -6.949], [0.039, 2.185, -6.891], [-0.03, 6.384, -6.944], [-0.023, 10.736, -6.938], [6.504, 10.84, -5.366], [6.504, 2.168, -5.366], [6.504, 6.504, -5.366], [2.168, 10.84, -5.366], [2.168, 2.168, -5.366], [2.168, 6.504, -5.366], [6.504, 13.008, -3.833], [6.504, 4.336, -3.833], [6.504, 8.672, -3.833], [2.168, 13.008, -3.833], [2.168, 4.336, -3.833], [2.168, 8.672, -3.833], [0.0, 8.672, -2.3], [0.0, 0.0, -2.3], [0.0, 4.336, -2.3], [4.336, 8.672, -2.3], [4.336, 0.0, -2.3], [4.336, 4.336, -2.3], [0.0, 10.84, -0.766], [0.0, 2.168, -0.766], [0.0, 6.504, -0.766], [4.336, 10.84, -0.766], [4.336, 2.168, -0.766], [4.336, 6.504, -0.766], [2.168, 6.504, 0.766], [2.168, 10.84, 0.766], [2.168, 2.168, 0.766], [6.504, 6.504, 0.766], [6.504, 10.84, 0.766], [6.504, 2.168, 0.766], [2.168, 8.672, 2.3], [2.168, 13.008, 2.3], [2.168, 4.336, 2.3], [6.504, 8.672, 2.3], [6.504, 13.008, 2.3], [6.504, 4.336, 2.3], [4.336, 4.336, 3.833], [4.336, 8.672, 3.833], [4.336, 0.0, 3.833], [0.0, 4.336, 3.833], [0.0, 8.672, 3.833], [0.0, 0.0, 3.833], [4.336, 6.504, 5.366], [4.336, 10.84, 5.366], [4.336, 2.168, 5.366], [0.0, 6.504, 5.366], [0.0, 10.84, 5.366], [0.0, 2.168, 5.366], [6.514, 2.13, 6.95], [6.446, 6.478, 6.862], [6.503, 10.892, 6.934], [2.156, 2.122, 6.944], [2.226, 6.478, 6.864], [2.168, 10.896, 6.93], [6.435, 8.652, 8.368], [2.225, 8.66, 8.362], [6.391, 4.345, 8.43], [2.27, 4.333, 8.418], [6.668, 12.991, 8.618], [2.005, 12.989, 8.619], [-0.001, 5.319, 9.422], [8.668, 7.868, 9.579], [4.337, 0.118, 9.876], [4.326, 8.578, 10.014], [4.323, 4.451, 10.294], [-0.0, 12.898, 10.58], [8.669, 9.939, 11.369], [8.67, 3.834, 11.659], [4.344, 10.862, 11.644], [2.468, 6.403, 11.532], [6.294, 6.378, 11.59], [4.33, 2.061, 11.82], [4.363, 8.146, 12.544], [-0.002, 1.315, 12.649], [6.4, 3.537, 12.977], [2.256, 3.528, 12.986], [2.144, 10.095, 12.96], [6.539, 10.113, 12.987], [8.676, 11.816, 13.453], [4.33, 5.315, 13.453], [8.662, 6.192, 13.436], [4.342, 12.815, 13.566], [6.462, 1.189, 14.022], [2.207, 1.186, 14.026], [2.1, 7.688, 13.999], [6.579, 7.7, 14.034], [8.683, 9.244, 14.585], [8.663, 3.548, 14.649], [4.331, 2.845, 14.711], [4.342, 10.086, 14.663], [6.494, 11.768, 15.103], [2.179, 11.755, 15.061], [2.104, 5.263, 15.078], [6.544, 5.254, 15.085], [4.334, 7.311, 15.329], [8.665, 0.754, 15.414], [4.337, 0.479, 16.169], [8.684, 7.005, 16.11], [1.996, 2.54, 16.302], [6.384, 9.092, 16.317], [2.314, 9.099, 16.297], [6.639, 2.531, 16.321], [8.686, 11.198, 16.514], [4.329, 4.774, 16.498], [4.354, 10.948, 17.176], [8.653, 4.42, 17.147], [2.09, 12.903, 17.494], [6.475, 6.434, 17.487], [6.544, 12.932, 17.555], [2.223, 6.443, 17.476], [8.652, 1.61, 17.925], [4.35, 8.108, 17.908], [8.714, 9.008, 18.048], [4.307, 2.548, 18.031], [6.503, 3.977, 18.57], [2.209, 10.459, 18.572], [2.122, 3.982, 18.555], [6.515, 10.457, 18.566], [4.345, 5.43, 19.106], [8.67, 11.89, 19.151], [4.291, 12.825, 19.207], [8.698, 6.324, 19.218], [6.391, 1.586, 19.713], [2.166, 7.977, 19.68], [2.165, 1.516, 19.637], [6.594, 8.036, 19.633], [8.634, 3.549, 19.995], [4.376, 9.947, 19.978], [4.219, 3.184, 20.609], [8.775, 9.643, 20.615], [2.063, 5.286, 20.854], [6.275, 11.936, 20.796], [2.36, 11.712, 20.907], [6.639, 5.487, 20.835], [8.604, 0.991, 20.952], [4.417, 7.403, 21.031]]}}], "notes_on_the_results": {"notes": ["the search could add or remove atoms at the chemical potentials given, as if from a reservoir, and the interface energy includes what that gained; had the two crystals been their only source, with pure elements left over, the same cells would give 1.03 J/m², or less if those elements reacted in turn", "the calculated gap is 0.2 to 0.4 eV narrower than the measured one"]}, "run_times": ["structure search with the learned potential PET-MAD (184 atoms): 1,011 s on 16 vCPUs (AMD EPYC).", "r²SCAN relaxation in our DFT code (184 atoms): 347 s on 60 vCPUs (AMD EPYC).", "r²SCAN single point in our DFT code (184 atoms): 898 s on 60 vCPUs (AMD EPYC)."]}